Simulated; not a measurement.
{"formula": "Mn2InGaO6", "space_group": "R3", "property": "magnetic ordering temperature, exchange couplings and magnons", "method": {"name": "r²SCAN+U (U = 1.7 eV on Mn) fit to collinear orders' energies, with a classical Monte Carlo", "program": "The DFT code and UppASD 6.0.2", "known_error": "On oxides and fluorides with a U it was mostly too low, and came within a quarter of the measured ordering temperature for 7 of 9 in our first test but only 1 of 11 in a second, where it gave 0.1 to 2 times the measured one, and it was far too high for a ferromagnetic iodide."}, "notes": ["The couplings are from the energies of collinear orders, with the relaxed crystal held. 17 runs were made, in cells of up to 20 atoms. The k-meshes have 90 to 200 points.", "The magnons are from linear spin-wave theory without anisotropy.", "The Curie–Weiss temperature is much rougher than an ordering temperature, and can have the wrong sign where couplings compete.", "A coupling's neighbours are the number of such pairs that an atom of its first site has, on average.", "With a U the couplings and magnons may still be too strong. Classical spins order too low, which can hide that in the temperature.", "An element's sites are numbered as they come in the structure.", "The remaining notes are on the crystal's structure and ground state.", "In our tests on oxides, the gap in r²SCAN with a U missed measured ones by 0.5 eV on average, and was about as often too wide as too narrow.", "r²SCAN+U can choose the wrong magnetic order, or give one to a crystal that really has none."], "caution": "Some of these results are doubtful; see the notes after them.", "structure": {"cell": {"a": 5.135, "c": 14.094}, "sites": [["Mn", "3a", 0, 0, 0], ["Mn", "3a", 0, 0, 0.4833], ["In", "3a", 0, 0, 0.2065], ["Ga", "3a", 0, 0, 0.6916], ["O", "9b", 0.0112, 0.628, 0.264], ["O", "9b", 0.0435, 0.3612, 0.7523]], "relaxed_in": "r²SCAN+U (U = 1.7 eV on Mn)", "starting_structure": "a calculated one from the Alexandria database"}, "values": {"curie_temperature_K": 168, "mean_field_temperature_K": 244, "curie_weiss_temperature_K": 216, "model_keeps_the_order": true, "magnon_bandwidth_meV": 67, "spin_wave_stiffness_meV_Å2": 69, "exchange_stiffness_pJ_per_m": 2.1, "mean_spins_with_what_they_induce_μB": {"Mn1": 3.0, "Mn2": 5.0}, "chief_couplings": [{"pair": "Mn1–Mn2", "distance_Å": 3.64, "neighbours": 3, "J_meV": 5.6}, {"pair": "Mn1–Mn2", "distance_Å": 3.93, "neighbours": 3, "J_meV": 15.4}]}, "ground_state": {"method": "r²SCAN+U", "program": "dft", "energy_above_hull_meV_per_atom": 48, "magnetic_order": "ferromagnetic"}, "notes_on_the_results": {"notes": ["They are fitted to E = −Σ J e·e over pairs of unit vectors, so a positive J favours parallel spins. There are 7 couplings, out to 6.3 Å, which take in those of longer bonds. Of the couplings, 5 are too small to tell from none, and taken as none. The fit misses the energies by 1.2 meV per spin, where those energies span 64 meV per spin. So large a misfit could hide weak couplings that matter, so the results are rough.", "All of one atom's couplings add up to: Mn1 +63.2, Mn2 +63.2 meV.", "In the model this order is stable against every small turn, so no spiral, canting or other order lies lower.", "With the same couplings, quantum spins that all had one S would have mean-field and Curie–Weiss temperatures (S + 1)/S times as large as these classical ones. But the model's moments differ in size, and if the real spins do too, no such factor holds."]}, "run_times": {"this_property": ["r²SCAN+U single point, 2 runs (10 atoms, 200 k-points, spin-polarised): 17 s each on 4 vCPUs (AMD EPYC).", "r²SCAN+U single point, 15 runs (20 atoms, spin-polarised): from 9 s (100 k-points) to 29 s (108 k-points) on 16 vCPUs (AMD EPYC), summing to 4.9 min.", "UppASD, classical Heisenberg Monte Carlo temperature scan with the model's ground state and spin waves (2 spins and 6 couplings per cell, supercells of some thousands of spins): 18 s on 16 vCPUs (AMD EPYC).", "Together these used 85 vCPU-minutes."]}}